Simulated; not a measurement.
{"fragment": "AlCl3", "formula": "AlCl3", "covered_by": "iPr-amd*, 2 in the cell, or 1.1 a nm²", "abbreviations": {"iPr-amd": "N,N'-diisopropylacetamidinate, C8H17N2"}, "face": "θ-CuAl₂(001)", "about": "Part of a network of reactions for the thermal atomic layer deposition of CuAl2 on itself. The slab was cut from the crystal at rev-vdW-DF2's lattice (a = 6.044, c = 4.870 Å), and is 7.1 Å thick, with its lowest 55% of atoms held and Al outermost. In rev-vdW-DF2 it had the lowest surface energy of 29 endings of 9 low-index faces that aren't polar, each in its smallest cell, at chemical potentials midway between those of the film's equilibria with its two neighbouring solids. In rev-vdW-DF2's tests of this slab with Cl, CO and an adatom, a finer k-mesh than the energies' moved an energy of adsorption by up to 0.07 eV (5.8%), a wider cell (where the site was the same) by 0.02 eV (1.8%), and more held layers by 0.10 eV (8.0%), where the percentages are of those energies' mean size. The film is taken to be this form of the crystal, though it may grow in another, or be amorphous.", "method": "Plane-wave PAW DFT in our DFT code. rev-vdW-DF2 made the structures and vibrations, from starts that learned potentials proposed, and r²SCAN+rVV10, optB88-vdW and RPBE are single points on those structures. optB88-vdW is close kin to rev-vdW-DF2, so their agreement shows little. RPBE has no dispersion, so it binds large fragments too weakly, to the slab and to each other. A star marks what is adsorbed. Energies are electronic, with no zero-point energy unless they say so. PET-MAD ran with D3 dispersion. The slab is Al80Cu30, with its lowest 60 atoms held, in a cell of 1.83 nm² by 25 Å, with a dipole correction. Its k-mesh is 2×2 shifted for structures and 3×3 for energies, which are extrapolated from a Gaussian smearing of 0.2 eV. Each energy had a search for lower electronic states. rev-vdW-DF2's also tested for a magnet, and the other methods have spin only where it found one. In a bond or a structure the slab's atoms are marked (s) and the layer's (l), and z is from the slab's highest atom under the layer alone. Atoms count as bonded within 1.22 times the sum of their covalent radii plus 0.1 Å, and hollows of different stacking aren't told apart. Wavenumbers are with the slab held still, so by the reduced mass the stretch of a bond to one of its atoms is too low, by up to about half where that atom is much the lighter. The layer is held still too, so the stretch of a heavy atom's bond to one of its light atoms can be several times too low. The layer's copies are spectators, and whatever the equation names is added to them. Every structure has that same count, which stay whole on the slab but are arranged anew, and its energy is taken against the layer alone, as its own search arranged it, which needn't be the lowest way. What is added can squeeze the spectators into the rest of a small cell, which can cost more than on a wide face at this coverage. Only a metal atom that is added, bare or in a complex, may bond to spectators, and not if one of its ligands is their like. Any other bond to one counts as another species, and so as another step. Whether such a layer would form, or last at a process's temperature, isn't tested here.", "the_layer_alone_in_rev-vdW-DF2": {"copies_by_their_bonds": {"N to 1 Al (×2)": 2}}, "known_errors": ["Against 9 binding energies of H, O and small molecules on Ru, Rh and Ir, derived from measurements, the mean absolute error was 0.33 eV (29% of the mean size) in rev-vdW-DF2, 0.49 (43%) in r²SCAN+rVV10, 0.33 (29%) in optB88-vdW and 0.29 (25%) in RPBE. In rev-vdW-DF2, all of them were too strong. RPBE's error is mostly that of NH₃ and two alkanes, which it binds too weakly or not at all. In rev-vdW-DF2, 7 differences between them of over 0.2 eV (0.61 on average) were 25% off, and 100% had the right sign. So rev-vdW-DF2 missed our pass mark (0.2 eV and 25%, with differences under 50% off and 85% right in sign). Trends between faces are barely tested. No measured case had a halogen, a precursor or a large ligand, or was on Mo or a compound.", "In all 26 whole reactions that were checked against tabulated enthalpies (of metal halides, carbonyls and RuO₄), all four methods put the way from the gaseous precursor to the film too far uphill, by a mean 1.6 to 1.9 eV a molecule (47% to 57% of the mean size). Their spread doesn't show this error, and how it's shared among the steps is unknown.", "That check is of clean faces. Among spectators only two values were checked, water's binding among O on Ru and CO's barrier to burning among O on Rh (with 0.44 of a layer, against the measured 0.5), and the mean absolute error was 0.18 eV (20% of the mean size) in rev-vdW-DF2, 0.33 (37%) in r²SCAN+rVV10, 0.18 (21%) in optB88-vdW and 0.27 (30%) in RPBE. These are too few for a pass.", "A lower arrangement may exist. A fragment that is no step's reactant has seldom had such a start.", "Of 161 random states and tops on covered faces, a search twice as long from another seed found one lower by over 0.1 eV for 29 (18%), by 1.12 eV at most, and only a higher one for 25. It found one for 1 of the 2 that had none.", "In 14 random cases with no spin in the narrower cells, VASP's r²SCAN+rVV10 gave the saddles' heights over their two ends within 0.008 eV of this program's on average (1.0% of their mean size), and 0.04 eV at worst."], "search": "The learned potential PET-MAD relaxed 112 starts, and then 64 changes to the lowest. The starts brought the free molecule down onto the layer or into a hole in it, or took its poses from the clean face, so a lower form may lie behind a barrier. Another learned potential relaxed the lowest again. DFT relaxed 5 of the proposed structures.", "reaction": "AlCl3(g) → AlCl3*", "its_energy_eV": {"covered": {"rev-vdW-DF2": -2.02, "r²SCAN+rVV10": -2.09, "optB88-vdW": -2.16, "RPBE": -0.86, "range": "1.30 eV, 73% of their mean size (0.14 eV without RPBE)", "signs": "agree"}, "clean": {"rev-vdW-DF2": -1.83, "r²SCAN+rVV10": -1.8, "optB88-vdW": -1.92, "RPBE": -1.13}}, "rise_from_the_clean_face_eV": {"rev-vdW-DF2": -0.19, "r²SCAN+rVV10": -0.28, "optB88-vdW": -0.23, "RPBE": 0.27, "range": "0.55 eV, 227% of their mean size (0.09 eV without RPBE)", "signs": "differ, but only by RPBE's"}, "entrance": "PET-MAD pressed the molecule through the layer onto the slab and lifted it off in several ways, and DFT relaxed only the highest point of the lowest one or two, with the height of its centre held and springs that keep its bonds from stretching far, which can raise it. A point whose layer then moved by over 0.8 Å is passed over, so the easiest way in may be lower. It lay 7.3 Å from the slab, and at -0.19 eV against the free molecule in rev-vdW-DF2. So no clear barrier over the gas was seen, but the potential may hide one further in. The layer moved by up to 0.4 Å in that relaxation, so a point further in may lie higher.", "in_rev-vdW-DF2": {"bonded": "Al to 2 Al; Cl to 1 Al (×2)", "bonded_on_the_clean_face": "Al to 1 Al; Cl to 1 Al (×2)", "bonds_to_the_slab_Å": {"Al1–Al(s)": [2.58, 3.11], "Cl2–Al(s)": [2.48], "Cl3–Al(s)": [2.54]}, "own_bonds_Å": {"Al1–Cl2": 2.28, "Al1–Cl3": 2.27, "Al1–Cl4": 2.15}, "bader_charge_e": -1.26, "bader_charges_e": {"Al1": 1.31, "Cl2": -0.88, "Cl3": -0.87, "Cl4": -0.82}, "work_function_eV": {"the_layer_alone": 2.96, "with_it": 3.47}, "wavenumbers_cm-1": "49 54 63 73 104 128 134 148 211 337 348 471", "to_the_nearest_spectators_Å": ["Cl4–H(l) 3.13", "Cl3–H(l) 3.54"], "structure_Å": "Al1 0.00 0.00 2.08; Cl2 0.19 2.27 2.19; Cl3 2.20 -0.53 2.29; Cl4 -1.00 -0.55 3.91; Al(s) -0.60 -0.75 -0.32; Al(s) 0.38 2.01 -0.27; Al(s) 2.70 -0.42 -0.20; H(l) -3.89 0.62 4.13; H(l) 2.63 -3.86 3.41"}, "notes": ["Some of the clean face's values are from a cell of another width."], "run_times": ["a search for a fragment's layers with the learned potential PET-MAD (245 atoms): 4,345 s on 16 vCPUs (AMD EPYC).", "anneals by molecular dynamics, and relaxations with a learned potential, and not DFT (164 atoms): 120 s on one shared H100.", "relaxations with a learned potential, and not DFT, 2 runs (164 to 168 atoms): 2 to 3 s each on one shared H100.", "rev-vdW-DF2 relaxation of a slab in our DFT code, 10 runs (164 to 168 atoms): 231 to 1,548 s each on 16 vCPUs (AMD EPYC, Intel Xeon).", "rev-vdW-DF2 single point on a slab in our DFT code, with a search for lower electronic states, 6 runs (164 to 168 atoms): 42 to 543 s each on 16 vCPUs (AMD EPYC, Intel Xeon).", "a search for a fragment's poses with the learned potential PET-MAD (114 atoms): 880 s on 16 vCPUs (Intel Xeon).", "a search for a fragment's poses among spectators with the learned potential PET-MAD (168 atoms): 3,362 s on 16 vCPUs (Intel Xeon).", "r²SCAN+rVV10 single point on a slab in our DFT code, with a search for lower electronic states, 4 runs (164 to 168 atoms): 259 to 494 s each on 16 vCPUs (AMD EPYC, Intel Xeon).", "optB88-vdW single point on a slab in our DFT code, with a search for lower electronic states, 4 runs (164 to 168 atoms): 86 to 109 s each on 16 vCPUs (AMD EPYC, Intel Xeon).", "RPBE single point on a slab in our DFT code, with a search for lower electronic states, 4 runs (164 to 168 atoms): 65 to 336 s each on 16 vCPUs (AMD EPYC, Intel Xeon).", "rev-vdW-DF2 force constants of an adsorbate by finite differences in our DFT code (168 atoms): 1,125 s on 16 vCPUs (Intel Xeon).", "rev-vdW-DF2 relaxation with a molecule's height held in our DFT code, with the learned potential PET-MAD choosing the steps, 2 runs (168 atoms): 122 to 180 s each on 16 vCPUs (AMD EPYC, Intel Xeon)."]}